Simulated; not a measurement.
{"formula": "Cs2KNiF6", "space_group": "I4/mmm", "property": "Raman spectrum", "method": {"name": "harmonic modes at Γ, from force constants by displacements in r²SCAN+U", "program": "The DFT code, with our own scripts for the modes and their symmetries", "known_error": "In our tests on 11 magnets with a gap, ten of them with a U, half of 62 measured Raman lines were met within 1.2%, and nine in ten within 3.8%."}, "notes": ["Only a few kinds of bond are examined in naming a mode's motion, so it may also stretch others.", "Scattering by magnons is left out.", "Wavevectors q are in the reciprocal axes of the conventional cell.", "The remaining notes are on the crystal's structure and ground state.", "In our tests on five chlorides and bromides, the gap in r²SCAN with a U was up to 1.5 eV too narrow. We have tested no fluoride, whose gap may be several eV too narrow.", "r²SCAN+U can choose the wrong magnetic order, or give one to a crystal that really has none.", "With a U, an order of the d orbitals can distort a crystal far more than it really does."], "caution": "Some of these results are doubtful; see the notes after them.", "values": {"lines_allowed_by_symmetry": 8, "strongest_line_cm-1": null, "strongest_line_percent_of_area": null, "strongest_line_efficiency_1e-9_per_cm_per_sr": null, "total_efficiency_1e-9_per_cm_per_sr": null, "lines": [{"frequency_cm-1": 69, "symmetry": "Eg", "kinetic_energy_and_motion": "Cs 100%"}, {"frequency_cm-1": 71, "symmetry": "B1g", "kinetic_energy_and_motion": "Cs 100%"}, {"frequency_cm-1": 86, "symmetry": "B2g", "kinetic_energy_and_motion": "F 100%; stretches Ni–F antisymmetrically"}, {"frequency_cm-1": 89, "symmetry": "Eg", "kinetic_energy_and_motion": "F 100%; turns NiF₆ groups"}, {"frequency_cm-1": 231, "symmetry": "B1g", "kinetic_energy_and_motion": "F 100%; bends NiF₆ groups"}, {"frequency_cm-1": 255, "symmetry": "Eg", "kinetic_energy_and_motion": "F 100%; bends NiF₆ groups"}, {"frequency_cm-1": 439, "symmetry": "A1g", "kinetic_energy_and_motion": "F 100%; stretches Ni–F"}, {"frequency_cm-1": 539, "symmetry": "A1g", "kinetic_energy_and_motion": "F 100%; stretches Ni–F"}], "optical_modes_by_where_symmetry_allows_them": {"Raman": "2A1g + 2B1g + B2g + 3Eg", "infrared": "4A2u + 5Eu", "neither Raman nor infrared": "A2g + B1u"}}, "structure": {"cell": {"a": 6.368, "c": 8.756}, "sites": [["Cs", "4d", 0, 0.5, 0.25], ["K", "2a", 0, 0, 0], ["Ni", "2b", 0, 0, 0.5], ["F", "4e", 0, 0, 0.2954], ["F", "8h", 0.2854, 0.2854, 0]], "relaxed_in": "r²SCAN+U (U = 2.4 eV on Ni)", "starting_structure": "a calculated one from the Materials Project"}, "ground_state": {"method": "r²SCAN+U", "program": "dft", "energy_above_hull_meV_per_atom": 0, "magnetic_order": "ferromagnetic", "kind_of_order_is_decided_in_this_method": false}, "notes_on_the_results": {"notes": ["The lines' areas aren't calculated. The DFT code gives a magnet's only in a GGA, and in PBEsol without a U this one has no gap, or almost none.", "Its harmonic spectrum, by frozen waves, has a mode of 34i cm⁻¹ at q = (1/2, 0, 1/2), so the crystal may distort at 0 K, and all of this is for the undistorted structure.", "The remaining notes are on the crystal's structure and ground state.", "The crystal's relaxation began in space group Fm-3m with 10 atoms in the primitive cell, and didn't keep that symmetry.", "The magnetic order is undecided, since the lowest states are too close to rank with confidence."]}, "run_times": {"this_property": ["r²SCAN+U finite-difference Γ-point phonons with their ground state (10 atoms, 5×5×5 k-mesh, spin-polarised): 55 s on 16 vCPUs (AMD EPYC).", "PBEsol single point (10 atoms, 75 k-points, spin-polarised): 6 s on 4 vCPUs (Intel Xeon).", "Together these used 15 vCPU-minutes."]}}